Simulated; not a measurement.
{"fragment": "N2", "formula": "N2", "covered_by": "NH*, 6 in the cell, or 5.9 a nm²", "face": "Ru(0001)", "about": "Part of a network of reactions for the thermal atomic layer deposition of Ru on itself. The slab was cut from the crystal at rev-vdW-DF2's lattice (a = 2.711, c = 4.276 Å), and is 6.4 Å thick, with its lowest 50% of atoms held. In rev-vdW-DF2's tests of this slab with Cl, CO and an adatom, a finer k-mesh than the energies' moved an energy of adsorption by up to 0.01 eV (0.5%), a wider cell (where the site was the same) by 0.01 eV (0.6%), and more held layers by 0.07 eV (3.3%), where the percentages are of those energies' mean size.", "method": "Plane-wave PAW DFT in our DFT code. rev-vdW-DF2 made the structures and vibrations, from starts that learned potentials proposed, and r²SCAN+rVV10, optB88-vdW and RPBE are single points on those structures. optB88-vdW is close kin to rev-vdW-DF2, so their agreement shows little. RPBE has no dispersion, so it binds large fragments too weakly, to the slab and to each other. A star marks what is adsorbed. Energies are electronic, with no zero-point energy unless they say so. PET-MAD ran with D3 dispersion. The slab is Ru64, with its lowest 32 atoms held, in a cell of 1.02 nm² by 22.5 Å, with a dipole correction. Its k-mesh is 2×2 shifted for structures and 3×3 shifted for energies, which are extrapolated from a Gaussian smearing of 0.2 eV. Each energy had a search for lower electronic states. rev-vdW-DF2's also tested for a magnet, and the other methods have spin only where it found one. In a bond or a structure the slab's atoms are marked (s) and the layer's (l), and z is from the slab's highest atom under the layer alone. Atoms count as bonded within 1.22 times the sum of their covalent radii plus 0.1 Å, and hollows of different stacking aren't told apart. Wavenumbers are with the slab held still, so by the reduced mass the stretch of a bond to one of its atoms is too low, by up to about half where that atom is much the lighter. The layer is held still too, so the stretch of a heavy atom's bond to one of its light atoms can be several times too low. The layer's copies are spectators, and whatever the equation names is added to them. Every structure has that same count, which stay whole on the slab but are arranged anew, and its energy is taken against the layer alone, as its own search arranged it, which needn't be the lowest way. What is added can squeeze the spectators into the rest of a small cell, which can cost more than on a wide face at this coverage. Only a metal atom that is added, bare or in a complex, may bond to spectators, and not if one of its ligands is their like. Any other bond to one counts as another species, and so as another step. Whether such a layer would form, or last at a process's temperature, isn't tested here.", "the_layer_alone_in_rev-vdW-DF2": {"copies_by_their_bonds": {"N to 3 Ru": 6}}, "known_errors": ["Against 9 binding energies of H, O and small molecules on Ru, Rh and Ir, derived from measurements, the mean absolute error was 0.33 eV (29% of the mean size) in rev-vdW-DF2, 0.49 (43%) in r²SCAN+rVV10, 0.33 (29%) in optB88-vdW and 0.29 (25%) in RPBE. In rev-vdW-DF2, all of them were too strong. RPBE's error is mostly that of NH₃ and two alkanes, which it binds too weakly or not at all. In rev-vdW-DF2, 7 differences between them of over 0.2 eV (0.61 on average) were 25% off, and 100% had the right sign. So rev-vdW-DF2 missed our pass mark (0.2 eV and 25%, with differences under 50% off and 85% right in sign). Trends between faces are barely tested. No measured case had a halogen, a precursor or a large ligand, or was on Mo or a compound.", "That check is of clean faces. Among spectators only two values were checked, water's binding among O on Ru and CO's barrier to burning among O on Rh (with 0.44 of a layer, against the measured 0.5), and the mean absolute error was 0.18 eV (20% of the mean size) in rev-vdW-DF2, 0.33 (37%) in r²SCAN+rVV10, 0.18 (21%) in optB88-vdW and 0.27 (30%) in RPBE. These are too few for a pass.", "A lower arrangement may exist. A fragment that is no step's reactant has seldom had such a start.", "Of 161 random states and tops on covered faces, a search twice as long from another seed found one lower by over 0.1 eV for 29 (18%), by 1.12 eV at most, and only a higher one for 25. It found one for 1 of the 2 that had none.", "In 14 random cases with no spin in the narrower cells, VASP's r²SCAN+rVV10 gave the saddles' heights over their two ends within 0.008 eV of this program's on average (1.0% of their mean size), and 0.04 eV at worst."], "search": "The learned potential PET-MAD relaxed 56 starts, and then 32 changes to the lowest. Another learned potential relaxed the lowest again. DFT relaxed 3 of the proposed structures.", "reaction": "N2(g) → N2*", "its_energy_eV": {"covered": {"rev-vdW-DF2": -0.84, "r²SCAN+rVV10": -0.94, "optB88-vdW": -0.83, "RPBE": -0.27, "range": "0.67 eV, 93% of their mean size (0.11 eV without RPBE)", "signs": "agree"}, "clean": {"rev-vdW-DF2": -0.74, "r²SCAN+rVV10": -0.84, "optB88-vdW": -0.73, "RPBE": -0.31}}, "rise_from_the_clean_face_eV": {"rev-vdW-DF2": -0.1, "r²SCAN+rVV10": -0.1, "optB88-vdW": -0.1, "RPBE": 0.04, "range": "0.14 eV, of values near zero (0.00 eV without RPBE)", "signs": "differ, but only by RPBE's"}, "in_rev-vdW-DF2": {"bonded": "N to 1 Ru", "bonded_on_the_clean_face": "N to 1 Ru", "bonds_to_the_slab_Å": {"N2–Ru(s)": [1.95]}, "own_bonds_Å": {"N1–N2": 1.13}, "bader_charge_e": -0.31, "bader_charges_e": {"N1": -0.04, "N2": -0.27}, "work_function_eV": {"the_layer_alone": 3.56, "with_it": 3.89}, "wavenumbers_cm-1": "76 79 343 362 374 2079", "to_the_nearest_spectators_Å": ["N2–N(l) 3.19", "N2–N(l) 3.24", "N2–N(l) 3.26"], "structure_Å": "N1 0.00 0.00 3.00; N2 -0.02 -0.02 1.87; Ru(s) -0.03 -0.04 -0.08; N(l) 2.70 1.54 1.31; N(l) -2.69 -1.70 1.10; N(l) -0.03 3.15 1.13"}, "run_times": ["a search for a fragment's layers with the learned potential PET-MAD (104 atoms): 1,012 s on 16 vCPUs (AMD EPYC).", "anneals by molecular dynamics, and relaxations with a learned potential, and not DFT (76 atoms): 72 s on one shared H100.", "relaxations with a learned potential, and not DFT, 2 runs (76 to 78 atoms): 1 s each on one shared H100.", "rev-vdW-DF2 relaxation of a slab in our DFT code, 7 runs (76 to 78 atoms): 35 to 76 s each on 16 vCPUs (AMD EPYC).", "rev-vdW-DF2 single point on a slab in our DFT code, with a search for lower electronic states, 3 runs (76 to 78 atoms): 16 to 322 s each on 16 vCPUs (AMD EPYC).", "a search for a fragment's poses with the learned potential PET-MAD (66 atoms): 91 s on 16 vCPUs (AMD EPYC).", "a search for a fragment's poses among spectators with the learned potential PET-MAD (78 atoms): 115 s on 16 vCPUs (AMD EPYC).", "r²SCAN+rVV10 single point on a slab in our DFT code, with a search for lower electronic states, 2 runs (76 to 78 atoms): 106 to 120 s each on 16 vCPUs (AMD EPYC).", "optB88-vdW single point on a slab in our DFT code, with a search for lower electronic states, 2 runs (76 to 78 atoms): 35 to 42 s each on 16 vCPUs (AMD EPYC).", "RPBE single point on a slab in our DFT code, with a search for lower electronic states, 2 runs (76 to 78 atoms): 28 to 30 s each on 16 vCPUs (AMD EPYC).", "rev-vdW-DF2 force constants of an adsorbate by finite differences in our DFT code (78 atoms): 127 s on 16 vCPUs (AMD EPYC)."]}